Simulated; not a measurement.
{"formula": "Pb4Zr3TiO12", "space_group": "P1", "property": "point defect", "of": {"defect": "Pb on Zr's site", "site": ["Zr", "1a", 0.6442, 0.6903, 0.8777]}, "method": {"name": "HSE06 supercell at one k-point, with the atoms held where r²SCAN left them after a search in PBEsol, and corrected for its size", "program": "VASP 6.6.1, with our DFT code for the band gap and the permittivities, and pydefect 0.10.1 for the correction", "known_error": "This sort of defect wasn't checked systematically, but donors' levels deeper than 0.1 eV were 0.3 eV from measured ones on average, and anion vacancies' 0.5 eV; it binds localised holes less deeply than our study in r²SCAN, by up to 2 eV in the widest gaps."}, "notes": ["An electron that might trap itself beside it wasn't sought.", "The remaining notes are on the crystal's structure and ground state.", "In a wide-gap oxide of Ti, V, Nb, Ta, Mo or W, the gap in r²SCAN is typically 0 to 15% below the measured edge of absorption, by our tests.", "With spin–orbit coupling a gap in r²SCAN is usually too narrow, so it needn't be nearer the real one than the gap without."], "caution": "Some of these results are doubtful; see the notes after them.", "values": {"stable_charges": null, "transition_levels": null}, "structure": {"cell": {"a": 5.81, "b": 5.876, "c": 10.075, "alpha": 73.4, "beta": 90.15, "gamma": 60.12}, "sites": [["Pb", "1a", 0, 0, 0], ["Pb", "1a", 0.2376, 0.5019, 0.7444], ["Pb", "1a", 0.4798, 0.0087, 0.476], ["Pb", "1a", 0.7277, 0.5178, 0.2364], ["Zr", "1a", 0.1369, 0.6946, 0.3721], ["Zr", "1a", 0.6442, 0.6903, 0.8777], ["Zr", "1a", 0.892, 0.1885, 0.6255], ["Ti", "1a", 0.3901, 0.1994, 0.1219], ["O", "1a", 0.0122, 0.8871, 0.5159], ["O", "1a", 0.0321, 0.3847, 0.0228], ["O", "1a", 0.0361, 0.3901, 0.4848], ["O", "1a", 0.2971, 0.8864, 0.7402], ["O", "1a", 0.3059, 0.9024, 0.2602], ["O", "1a", 0.3111, 0.3876, 0.2541], ["O", "1a", 0.5038, 0.9061, 0.0148], ["O", "1a", 0.5144, 0.39, 0.5116], ["O", "1a", 0.5263, 0.3901, -0.0004], ["O", "1a", 0.7748, 0.9036, 0.2382], ["O", "1a", 0.8227, 0.8853, 0.7706], ["O", "1a", 0.82, 0.3858, 0.7708]], "relaxed_in": "r²SCAN", "starting_structure": "a calculated one from the Materials Project"}, "ground_state": {"method": "r²SCAN", "program": "our DFT code", "energy_above_hull_meV_per_atom": 35, "magnetic_order": "none"}, "notes_on_the_results": {"notes": ["Charges from +2 to −2 were calculated, in a supercell of 60 atoms whose images lie 10.1 Å apart. There, at one mean-value k-point, away from Γ, VASP relaxed 19 defect structures with PBEsol, and then, with r²SCAN, the best at each charge that the defect held. A relaxation stops, often at its first step in the second functional, once it is predicted to gain under 4 meV more in the first or 8 meV in the second, and that gain is counted. One that runs out of steps may have up to 50 meV left. The size correction (after Kumagai and Oba) uses a static permittivity of 36 to 136 by axis. Of three sites it is on the one that is lowest at a charge of 0, by 0.00 and 0.00 eV in PBEsol. Its other charges were started only there, and on another site its levels may differ.", "VASP then ran HSE06 on four of the defect's structures and on the perfect cell, with the atoms held. Those are the states that were stable in r²SCAN or might become so, and the hybrid hasn't tested any other charge. The valence-band top is the perfect cell's highest level, moved by r²SCAN's step from its k-point to the true top, and the gap of 4.0 eV is HSE06's by our DFT code. These values leave out spin–orbit coupling, which narrows the ground state's gap by 0.10 eV.", "Its levels in HSE06 aren't settled, since the study in r²SCAN, with self-interaction taken out, traps a hole on it, and the hybrid binds it less than that study does, and by under 0.6 eV if at all, on a structure from that study.", "Counting from the valence-band top, the study from r²SCAN's energies, in the same gap, has (+1/0) at 0.38 eV; (0/−2) at 2.14 eV. That study's energy at a charge of +1 isn't plain r²SCAN's, whose self-interaction tends to spread a carrier. The trapped hole's energy is taken from its orbital, as calculated in the same structure without that carrier. Not all of that study's levels are settled.", "These further numbers aren't settled. By HSE06's own states, at +1, 0, −1 and −2, (+1/0) lies 0.20 eV above the valence-band top, and (0/−2) lies 1.79 eV below the conduction-band bottom.", "Another form of this crystal is 4 meV per atom lower, so this one may be unstable to a distortion that this supercell can't hold."]}, "run_times": {"this_property": ["Our DFT code, r²SCAN single point (20 atoms, 32 k-points): 38 s on 4 vCPUs (Intel Xeon).", "Our DFT code, HSE06 single point with band energies (20 atoms, 24 k-points, bands at 3 k-points): 2.1 min on 16 vCPUs (AMD EPYC).", "Our DFT code, r²SCAN single point with band energies (20 atoms, 75 k-points, bands at 4 k-points): 14 s on 16 vCPUs (AMD EPYC).", "Our DFT code, r²SCAN DFPT Γ-point phonons, permittivity and Born charges with their ground state (20 atoms, 32 k-points, further k-points of its own for the field's response): 1.8 min on 16 vCPUs (AMD EPYC).", "Our DFT code, r²SCAN DFPT Γ-point phonons with their ground state (20 atoms, 140 k-points): 4.0 min on 16 vCPUs (AMD EPYC).", "pydefect, finite-size charge corrections, 26 runs: 2 to 4 s each on 4 vCPUs (AMD EPYC), summing to 60 s.", "Its runs, timed or not, include those on the perfect crystal, and the semilocal search for the defect's structures."]}}